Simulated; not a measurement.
{"formula": "Sr2Ni3", "space_group": "P-3m1", "property": "magnetic moments under pressure", "method": {"name": "r²SCAN+rVV10, from cells of slightly less and more volume with the shape and atoms relaxed, at 0 K", "program": "dft", "known_error": "In our tests of r²SCAN on three strongly magnetic metals, the net moment's fall with pressure was within 12% of the measured one in two of them, but three times too small in YFe₂, and in 29 crystals whose d ln m/d ln V was 1 or more, another meta-GGA found no magnetic order in half, and typically differed by a factor of two in the rest."}, "notes": ["Its molecules, chains or layers are only weakly bound to one another, so the modulus, and any slope per GPa, is rough."], "caution": "The crystal's structure or ground state is in some doubt; see the notes after the results.", "values": {"log_moment_slope_with_log_volume": 1.43, "hydrostatic_bulk_modulus_GPa": 37.8}, "structure": {"cell": {"a": 4.058, "c": 8.637}, "sites": [["Sr", "2d", "1/3", "2/3", 0.2785], ["Ni", "1a", 0, 0, 0], ["Ni", "2d", "1/3", "2/3", 0.9607]], "relaxed_in": "r²SCAN+rVV10", "starting_structure": "a calculated one from the Open Quantum Materials Database"}, "ground_state": {"method": "r²SCAN+rVV10", "program": "dft", "energy_above_hull_meV_per_atom": 0, "magnetic_order": "ferromagnetic", "kind_of_order_is_decided_in_this_method": false}, "notes_on_the_results": {"notes": ["With 2% less and more volume (steps of 0.02 in ln V), and the shape and atoms relaxed, in the same magnetic order, the pressure changes by +0.79 and −0.72 GPa, which is a bulk modulus of 37.8 GPa. Each 1% of volume changes a by 0.20% and c by 0.60%.", "The integral of the spin density's size, which is 0.25 μB per atom, changes by −2.95% when squeezed and by +2.77% when stretched, so d ln m/d ln V is 1.43. The net moment changes by −0.018 and +0.013 μB per formula unit.", "The remaining notes are on the crystal's structure and ground state.", "The magnetic order is undecided, since the lowest states are too close to rank with confidence. DFT often gives a metal weak moments that the real one lacks, so this one's may not be real."]}, "run_times": {"this_property": ["r²SCAN+rVV10 relaxation in a fixed cell, 5 runs (5 atoms, 882 k-points, spin-polarised): from 10 s (1 step) to 24 s (4 steps) on 16 vCPUs (AMD EPYC), summing to 88 s."]}}